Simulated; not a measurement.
{"formula": "CsHgIrF6", "space_group": "P312", "property": "relaxed structure and formation energy", "method": {"name": "r²SCAN", "program": "dft", "known_error": "On oxides and halides in our tests, it missed measured formation enthalpies by 0.07 eV per atom and volumes by 1% on average. Its competing phases and elements may have used any of our builds. Put on one zero, their energies agreed within 0.13 meV per atom in nine of ten, but about one magnetic run in fifty ended in another state."}, "notes": ["A learned potential took the relaxation's first steps, and DFT finished it. No distortion of lower symmetry was looked for, except any that an order of spins or orbitals brings, so the crystal may be unstable against one.", "The values with spin–orbit coupling rest on a further run, with no atom moved. All the others leave it out.", "The hull is built from a list of measured and predicted phases of these elements, in the same method. Most of those were relaxed by a learned potential and then loosely by DFT, which in a few left the potential's cell as it was.", "In our tests the cohesive energies of 22 transition metals missed by 0.4 eV per atom on average, and a compound carries its elements' errors in proportion.", "The formation energy is relative to bcc Cs, solid Hg, fcc Ir and F₂ molecules.", "Our list of phases has no other structure of this formula, so none was compared.", "In our tests on compounds of Rh, Ir, Pd, Pt or Au with oxygen or a halogen, the gap in r²SCAN was typically 30 to 50% narrower than HSE06's, which may itself be too wide.", "With spin–orbit coupling a gap in r²SCAN is usually too narrow, so it needn't be nearer the real one than the gap without."], "values": {"formation_energy_eV_per_atom": -1.94, "energy_above_hull_meV_per_atom": 55, "cohesive_energy_eV_per_atom": 3.44, "band_gap_eV": 1.16, "gap_is_direct": false, "least_direct_gap_eV": 1.22, "density_g_per_cm3": 5.61, "volume_Å3_per_atom": 21.06, "magnetic_order": "none", "formation_energy_with_spin_orbit_eV_per_atom": -1.945, "band_gap_with_spin_orbit_eV": 0.76, "least_direct_gap_with_spin_orbit_eV": 0.93, "dimensions_of_bonding": 3, "is_polar": false, "nearest_neighbours_Å": {"Ir–F": 1.99, "Hg–F": 2.36, "Cs–F": 2.98}, "neighbours": {"Cs": "6 F at 2.98 Å [CsF₆ octahedron, angles 79 to 107°]", "Hg": "6 F at 2.36 Å", "Ir": "6 F at 1.99 Å [IrF₆ octahedron, angles 83 to 95°]", "F": "1 Ir at 1.99 Å, 1 Hg at 2.36 Å (Ir–F–Hg 104°) and 1 Cs at 2.98 Å"}, "shortest_distances_of_other_pairs_Å": {"Hg–Ir": 3.45}, "lowest_mixture_of_other_formulas": [{"formula": "CsIrF5", "space_group": "P2_12_12_1", "share_of_atoms": 0.389, "formation_energy_eV_per_atom": -2.174, "structure_is_by_analogy": true}, {"formula": "HgF2", "space_group": "Fm-3m", "share_of_atoms": 0.333, "formation_energy_eV_per_atom": -1.614, "structure_is_from": "the Materials Project"}, {"formula": "Cs2IrF6", "space_group": "P-3m1", "share_of_atoms": 0.25, "formation_energy_eV_per_atom": -2.447, "structure_is_from": "the Materials Project"}, {"formula": "Ir", "share_of_atoms": 0.028}], "energy_above_that_mixture_meV_per_atom": 55}, "structure": {"cell": {"a": 5.979, "c": 6.121}, "sites": [["Cs", "1a", 0, 0, 0], ["Hg", "1d", "1/3", "2/3", 0.5], ["Ir", "1f", "2/3", "1/3", 0.5], ["F", "6l", 0.3884, 0.0452, 0.6718]], "relaxed_in": "r²SCAN", "before_relaxation": {"source": "a calculated one from the Alexandria database", "space_group": "P312", "cell": {"a": 6.188, "c": 5.94}, "sites": [["Cs", "1a", 0, 0, 0], ["Hg", "1d", "1/3", "2/3", 0.5], ["Ir", "1f", "2/3", "1/3", 0.5], ["F", "6l", 0.3965, 0.0555, 0.6778]]}}, "notes_on_the_results": {"notes": ["Through its 6 F, Hg shares edges with 3 Ir. Through its 6 F, Ir shares edges with 3 Hg. That count leaves out Cs.", "No moments survive from a start with parallel spins.", "The band gap is indirect, from L to Γ. The least direct gap lies at Γ."]}, "run_times": {"relaxation_and_ground_state": ["The learned potential PET-MAD, first guess at the structure, which DFT may not use (9 atoms): 17 s on 4 vCPUs (AMD EPYC).", "r²SCAN single point, 2 runs (9 atoms, 4×4×4 k-mesh): 11 s and 13 s (spin-polarised) on 4 vCPUs (Intel Xeon).", "r²SCAN relaxation (9 atoms, 4×4×4 k-mesh, 7 steps): 16 s on 4 vCPUs (Intel Xeon).", "r²SCAN relaxation (9 atoms, 294 k-points, 2 steps): 9 s on 16 vCPUs (Intel Xeon).", "r²SCAN single point with band energies, 2 runs (9 atoms, 4×4×4 k-mesh): 17 s (bands at 22 k-points) and 26 s (bands at 63 k-points) on 4 vCPUs (Intel Xeon).", "r²SCAN+SOC single point with band energies (9 atoms, 4×4×4 k-mesh, bands at 10 k-points): 31 s on 4 vCPUs (Intel Xeon).", "r²SCAN+SOC single point with band energies (9 atoms, 4×4×4 k-mesh, with a search for the band edges over many further k-points): 12 s on 16 vCPUs (Intel Xeon).", "Together these used 14 vCPU-minutes."]}}